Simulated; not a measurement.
{"formula": "Mg2FeCo3", "space_group": "R-3m", "property": "magnetocrystalline anisotropy and orbital moments", "method": {"name": "r²SCAN with spin–orbit coupling, in the projected form, by second variation, summed by tetrahedra, without the spins' canting", "program": "dft", "known_error": "On 20 ferromagnetic metals in our tests, given their measured structures and orders, it had the measured easy direction for 16 and the anisotropy constant within a factor of two for 10, but another order can reverse its sign. r²SCAN has no unique form for spins that can tilt. On 60 random magnets with small cells, in the DFT code but with smearing, older PAW data and coarser k-meshes, the spin–orbit part in its multicollinear form, which we trust less, differed from the projected form's by a median of 21%, and had the other sign for 6."}, "notes": ["The anisotropy field is 2K/M, the magnetic hardness is √(K/μ₀M²), and the bound on the energy product is for a coercivity as large as that field.", "The anisotropy is for 0 K, and includes the dipolar energy. We haven't tested the orbital moments against measurements.", "The remaining notes are on the crystal's structure and ground state.", "r²SCAN puts the magnetic metals Cr, Fe and Co too low in energy beside many of their compounds, so one that has been made can seem unstable, most of all where that element is among its competing phases.", "r²SCAN can give a metal moments that are too large, or that the real one lacks, and can choose the wrong order."], "caution": "Some of these results are doubtful; see the notes after them.", "structure": {"cell": {"a": 4.862, "c": 11.921}, "sites": [["Mg", "6c", 0, 0, 0.3767], ["Fe", "3a", 0, 0, 0], ["Co", "9d", 0.5, 0, 0.5]], "relaxed_in": "r²SCAN", "starting_structure": "a calculated one from the Alexandria database"}, "values": {"anisotropy_constant_MJ_per_m3": 0.081, "anisotropy_energy_meV_per_magnetic_atom": 0.01, "easy_axis": "c", "direction_is_clear_of_the_k_point_error": true, "anisotropy_field_T": 0.19, "magnetic_hardness_parameter": 0.31, "bound_on_the_energy_product_kJ_per_m3": 132, "spin_magnetisation_T": 1.04, "orbital_moments_μB": {"spins along c": {"Fe": 0.055, "Co": 0.087}, "spins along a": {"Fe": 0.069, "Co": 0.079}}}, "ground_state": {"method": "r²SCAN", "program": "dft", "energy_above_hull_meV_per_atom": 99, "magnetic_order": "ferromagnetic"}, "notes_on_the_results": {"notes": ["Spin–orbit coupling is added to the collinear state by second variation. In r²SCAN the spin moments within atomic spheres are Mg −0.13, Fe 2.81, Co 1.81 μB. The magnetic atoms are taken to be those of Fe and Co.", "The easy axis is c. Spins at right angles to it, along a, cost 0.0103 meV per magnetic atom more, so K = 0.081 MJ/m³, to within about 0.025 from the k-points and how they are summed.", "In meV per magnetic atom, the energy along a less that along c is made of −0.0101 from spin–orbit coupling in second variation with smearing, +0.0062 from removing the smearing and +0.0141 from the dipolar fields between the atoms (without a sample's shape). Half the change in each element's spin–orbit energy is Mg +0.0000, Fe −0.1029, Co +0.0922. That splits what two elements cause together equally between them, and would add up to the first part if second order were exact. The shares leave out what removing the smearing adds, so they are at best a rough guide to which element causes the anisotropy.", "Orbital moments are means over a site's atoms, projected on orthogonalised (Löwdin) atomic orbitals, in second variation, and positive where parallel to the atom's spin.", "The elements' parts nearly cancel, so second variation may be far off a self-consistent result.", "The dipolar part is summed over the spin density of the run without spin–orbit coupling. It leaves out each atom's field on itself, taking an atom to be all the points that lie nearest to it. With touching spheres as the atoms, it would be +0.0136 meV per magnetic atom, in place of +0.0141.", "In its projected form, r²SCAN sees the spin density only along the direction that is being tested, so a tilt of the spins away from that direction has no exchange field. Symmetry lets the spins cant when they lie along some of these directions. The projected form leaves out the energy of that canting, which can exceed the whole anisotropy, and reverse its sign.", "The finest k-mesh has 4,096 points. The directions' energies are summed on it by tetrahedra, which have no smearing but converge more slowly with the k-mesh. The density, the spin and orbital moments and the elements' shares have a Gaussian smearing of 0.1 eV. The PAW data and the cutoff, of 561 eV, are the defaults of the DFT code."]}, "run_times": {"this_property": ["r²SCAN single point (6 atoms, 8×8×8 k-mesh, spin-polarised): 15 s on 4 vCPUs (Intel Xeon).", "NumPy and SciPy, dipolar sum over the spin density: 3 s on 4 vCPUs (Intel Xeon).", "r²SCAN single point with force-theorem magnetic anisotropy, continued from the converged state (6 atoms, 8×8×8 k-mesh, 16×16×16 k-mesh for the non-self-consistent bands, spin-polarised): 1.8 min on 4 vCPUs (Intel Xeon).", "Together these used 8.5 vCPU-minutes."]}}